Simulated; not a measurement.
{"formula": "SrMg2(PO4)2", "space_group": "P-3", "property": "band gap's change with temperature", "method": {"name": "the non-adiabatic theory of Allen, Heine and Cardona, with r²SCAN's electrons and harmonic phonons from displaced atoms in a supercell, and a learned potential's thermal expansion", "program": "VASP 6.6.1, with our DFT code for the Born charges, the electronic permittivity and the expansion's effect on the gap; UPET 0.3.1 for the learned potentials; phonopy 4.13.0 to test the phonons; and our own scripts for the force constants, the longest polar waves, Fröhlich's estimate and the expansion", "known_error": "In our tests on tetrahedral group IV, III–V and II–VI semiconductors, 12 slopes near 300 K were typically 12% off measurement, mostly too gentle, and 15 zero-point shifts 40% off (most against the values in Miglio et al., arXiv:2011.12765), mostly too large in size, but other crystals may err far more: in LiH the method missed nearly all of the gap's measured fall from 0 to 300 K."}, "notes": ["Each shift, and each change of the cell, is from the static crystal, whose atoms are at rest. A band edge's shift is positive upward in energy. The edges' wave vectors are the ground state's, and a real or warm crystal may order its valleys otherwise. Excitons, spin–orbit coupling and the phonons' anharmonicity are left out.", "The thermal expansion is by the quasi-harmonic approximation to first order, in the learned potential PET-OMAD, on a structure that the potential relaxed and DFT didn't. Its strains are put on the cell that is given, and DFT gives their effect on the gap.", "Such potentials' expansions are typically 10 to 20% off measurement, and sometimes far more, and they often err on which axis expands more.", "The phonons were calculated in one supercell, of 78 atoms and with one wave vector for its electrons, and interpolated to a mesh of 14×14×10, with a correction for longer polar waves.", "A broadening of the levels by 20 meV leaves the polar phonons' part of the slope unsure by about 20%, and usually too steep.", "Fröhlich's binding, αħω, is what the field of the polar phonons alone would give a carrier at its band edge, and is only for comparison. Its mass is the square of the mean of √m over directions and over the edge's bands, a polar phonon's energy from the edge.", "The gap at 300 K is the ground state's gap plus the shift, so it has that gap's error.", "The remaining notes are on the crystal's structure and ground state.", "The gap in r²SCAN is typically 20 to 30% too narrow, by our tests."], "caution": "Some of these results are doubtful; see the notes after them.", "structure": {"cell": {"a": 5.234, "c": 7.845}, "sites": [["Sr", "1a", 0, 0, 0], ["Mg", "2d", "1/3", "2/3", 0.3038], ["P", "2d", "1/3", "2/3", 0.7367], ["O", "2d", "1/3", "2/3", 0.5442], ["O", "6g", 0.0373, 0.4122, 0.8051]], "relaxed_in": "r²SCAN", "starting_structure": "a calculated one, made by putting other elements into a structure from the Materials Project or the Crystallography Open Database and relaxing it with the learned potential PET-OMat"}, "values": {"slope_at_300_K_meV_per_K": -1.85, "zero_point_shift_meV": -883, "shift_at_300_K_meV": -1247, "change_from_0_to_300_K_meV": -364, "band_gap_at_300_K_in_r²SCAN_eV": 4.3, "by_vibrations_at_a_fixed_lattice": {"slope_at_300_K_meV_per_K": -1.81, "zero_point_shift_meV": -852, "shift_at_300_K_meV": -1213}, "by_thermal_expansion": {"slope_at_300_K_meV_per_K": -0.04, "zero_point_shift_meV": -31, "shift_at_300_K_meV": -34}, "valence_edge_at_a_fixed_lattice": {"at": "Γ", "slope_at_300_K_meV_per_K": 1.33, "zero_point_shift_meV": 621, "shift_at_300_K_meV": 892}, "conduction_edge_at_a_fixed_lattice": {"at": "Γ", "slope_at_300_K_meV_per_K": -0.48, "zero_point_shift_meV": -231, "shift_at_300_K_meV": -321}, "frohlich_coupling": {"hole": 14, "electron": 3.6}, "frohlich_binding_meV": {"hole": 671, "electron": 173}, "frohlich_mass_m_e": {"hole": 7.6, "electron": 0.51}, "mean_electronic_permittivity": 2.4, "mean_static_permittivity": 6.7, "mean_polar_phonon_meV": 48, "mean_phonon_meV": 59, "rms_displacement_along_one_axis_pm": {"O": {"0 K": 6.4, "300 K": 12.0}, "Mg": {"0 K": 5.2, "300 K": 9.5}, "P": {"0 K": 4.3, "300 K": 8.7}, "Sr": {"0 K": 4.5, "300 K": 10.6}}, "volume_change_in_a_learned_potential_percent": {"0 K": 0.79, "300 K": 0.93}, "axes_change_at_300_K_in_a_learned_potential_percent": {"a": 0.12, "c": 0.69}}, "ground_state": {"method": "r²SCAN", "program": "our DFT code", "energy_above_hull_meV_per_atom": 24, "band_gap_eV": 5.54, "magnetic_order": "none"}, "notes_on_the_results": {"notes": ["A second learned potential, PET-MAD, gives its own expansion, likewise of a structure that it relaxed, which moves the gap by −30 meV at 0 K and −25 meV at 300 K, with a slope of −0.007 meV/K.", "Halving that mesh moves the shifts at 0 and 300 K by 38 and 18 meV, and the slope by 0.10 meV/K.", "Another valley lies close to the valence edge, and may shift differently.", "A hole couples so strongly that it may well trap itself, which this theory leaves out.", "In VASP's runs for the vibrations, the gap between the wave vectors of the ground state's edges is 5.55 eV before any shift."]}, "run_times": {"this_property": ["Our DFT code, r²SCAN single point, 8 runs (13 atoms): from 6 s (48 k-points) to 22 s (192 k-points) on 4 vCPUs (Intel Xeon), summing to 2.1 min.", "Our DFT code, r²SCAN DFPT permittivity and Born charges with their ground state (13 atoms, 48 k-points, further k-points of its own for the field's response): 9 s on 16 vCPUs (AMD EPYC).", "The learned potential PET-OMAD, relaxation, and quasi-harmonic phonons in supercells (13-atom unit cell): 79 s on 4 vCPUs (Intel Xeon).", "Our DFT code, r²SCAN single point with band energies, 10 runs (13 atoms, 48 k-points): from 7 s (bands at 21 k-points) to 26 s (bands at 48 k-points) on 4 vCPUs, summing to 3.5 min.", "The learned potential PET-MAD, relaxation, and quasi-harmonic phonons in supercells (13-atom unit cell): 83 s on 4 vCPUs (Intel Xeon)."]}}